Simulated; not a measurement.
{"formula": "Sc(SO4)Cl", "space_group": "P4/nmm", "property": "refractive index and optical absorption", "method": {"name": "r²SCAN by independent particles, moved to HSE06's gap, without excitons, local fields, phonons or spin–orbit coupling", "program": "dft", "known_error": "In our tests on 54 crystals with direct gaps over 1.2 eV, it missed the refractive index measured below the gap by 3% on average, while Abbe numbers were about a quarter too high, and absorption near the edge was often only half the measured."}, "notes": ["Local fields, which are strong in a molecule or a molecular ion, would lower the index most along its bonds, and can halve the birefringence.", "The remaining notes are on the crystal's structure and ground state.", "The gap in r²SCAN is typically 20 to 30% too narrow, by our tests."], "values": {"refractive_index_at_long_wavelengths": 1.72, "electronic_permittivity": 2.95, "refractive_index_at_589_nm": 1.74, "refractive_index_at_589_nm_by_polarisation": {"across c": 1.71, "along c": 1.81}, "birefringence_at_long_wavelengths": 0.093, "birefringence_at_589_nm": 0.104, "abbe_number": 42, "onset_of_direct_absorption_at_1_per_μm_eV": 6.18, "onset_above_band_gap_eV": 0.34, "onset_of_direct_absorption_at_10_per_μm_eV": 6.3, "direct_absorption_at_589_nm_per_μm": 0, "efficiency_of_an_ideal_solar_cell_0.5_μm_thick_by_direct_absorption_percent": 0.0}, "structure": {"origin_choice": 2, "cell": {"a": 6.528, "c": 5.018}, "sites": [["Sc", "2c", 0.25, 0.25, 0.1934], ["S", "2a", 0.75, 0.25, 0], ["Cl", "2c", 0.25, 0.25, 0.6827], ["O", "8i", 0.25, 0.5674, 0.1723]], "relaxed_in": "r²SCAN", "starting_structure": "a calculated one, made by putting other elements into a structure from the Materials Project or the Crystallography Open Database and relaxing it with the learned potential PET-OMat"}, "ground_state": {"method": "r²SCAN", "program": "dft", "energy_above_hull_meV_per_atom": 13, "magnetic_order": "none"}, "notes_on_the_results": {"notes": ["Every transition is moved up by 1.39 eV, which makes the least direct gap 6.13 eV, as in HSE06. The band gap in HSE06 is 5.84 eV, and without phonons nothing is absorbed between the two.", "The transition across r²SCAN's least direct gap, at Γ, is weak: its Kane energy 2|p|²/m is 0.07 eV, as a mean over polarisations (0.11 across c and 0.00 along c). That is summed over the 4 transitions within about 0.03 eV of the lowest. The first transition at that point whose mean Kane energy is 1 eV or more lies 0.23 eV higher.", "The polarisations' onsets lie close together: their spread, from where one reaches 1 per μm to where all do, is 0.06 eV.", "Up to 13 eV, the mean ε₂, smoothed by 0.1 eV, has peaks of 4.2 at 6.5 eV, 2.2 at 9.2 eV and 3.3 at 12.0 eV.", "The onsets share the error of HSE06's gap. In our tests on crystals other than halides to which it gave 4 to 6 eV, HSE06 missed 14 measured band gaps by 0.4 eV on average, nearly always too narrow, and 28 edges of absorption by as much, either way."]}, "run_times": {"this_property": ["HSE06 single point with band energies (14 atoms, 36 k-points, bands at 5 k-points): 12 s on 16 vCPUs (Intel Xeon).", "r²SCAN single point with independent-particle optics (14 atoms, 72 k-points, 36-point k-mesh for the optics, 103 bands, k·p interpolation between the k-points): 41 s on 4 vCPUs (Intel Xeon).", "r²SCAN single point with independent-particle optics (14 atoms, 72 k-points, 1 k-point for the optics, 38 empty bands): 12 s on 4 vCPUs (Intel Xeon).", "Together these used 6.7 vCPU-minutes."]}}